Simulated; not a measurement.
{"what": "Modifying a surface, as before an etch: added HF, on bare α-Al₂O₃(1-102)", "coverage": "8 HF molecules in the cell, which is 6.6 per nm², or 8/5 for each (1×1) cell of the unreconstructed face", "series": "The coverage changes, through 1, 2, 5, 8, 10 and 15 in the cell.", "method": "Plane-wave PAW DFT in our DFT code, with a smooth cutoff centred on 570 eV, a Γ-centred 2×2 mesh, a dipole correction, and Gaussian smearing of 0.02 eV, extrapolated to zero. Slabs and gases were relaxed in r²SCAN+rVV10. RPBE, rev-vdW-DF2 and HSE06 are single points on the r²SCAN+rVV10 structures and lattice, and of those only rev-vdW-DF2 has dispersion. The cell keeps the untreated lattice, so a modified layer can be strained. Energies have no zero-point, thermal or spin–orbit terms, and none is a barrier. Each slab's energy had a search for lower electronic states, spin-polarised ones included (a lighter one in HSE06). Each gas is the lowest of a few shapes, in each functional's own lowest spin, which needn't be the measured ground state.", "starting_surface": "Al₆₀O₉₀, over 121.7 Å². The slab was cut from the bulk crystal, with 3 layers of five planes, of which the lowest is held. Its back is bare and relaxed.", "search": "Basin hopping with short anneals, on the learned potentials PET-MAD-XS and PET-MAD-S (1.6), which have no spin, tried 15,109 structures, with the added atoms on the surface, in its bonds and beneath it. The lowest structures with other added elements were also tried here, first on a learned potential. The surface's own atoms could move, but none was added or lost. A structure didn't count if a molecule had come off (but for a hydride that hydrogen bonds hold), if two like added atoms had bonded, if one lay among the held atoms, or if it stood over 6 Å above the starting top. DFT calculated 16 of them and relaxed 14, with PET-MAD-S choosing the optimiser's steps. The lowest in this cell needn't be the real surface's form, nor one that it can reach.", "known_errors": "This surface's values haven't been checked against measurements. On elemental metals, r²SCAN+rVV10 overbound 14 measured adatoms by a mean 12% of their bonds (0.41 eV), and RPBE erred by 5%. Against nine measured enthalpies of reactions among main-group gases, the bare electronic energies were off by a mean 2% (0.16 eV) in r²SCAN+rVV10, 8% in RPBE, 5% in rev-vdW-DF2 and 2% in HSE06. Against four of tungsten's fluorides, which also lack spin–orbit coupling, r²SCAN+rVV10 overbound by a mean 7% (0.9 eV). Removal energies haven't been checked against measurements, and aren't etch rates. They can jump by several eV between coverages, with how well the hole heals. Of about 1,600 whose remaining atoms another calculation also reached, a fifth were over 10% lower with the rest in its lowest known form. RPBE's removal energies can be far below the others'. In one test each on Si, TiN and HfO₂, relaxing the slabs in RPBE at its own volume raised them by 1, 5 and 19% (up to 0.65 eV), which closed under a fifth of that difference. A second search, twice as hard and from another seed, ended over 0.05 eV a cell above or below the first in 3 of 78 plain overlayers, and in 33 of 76 rebuilt layers. Those 33 differed by a median 3% of the mean reaction energy (0.04 eV), and four by over 10%. On the same structures and one k-point, VASP differed from our DFT code by a mean 0.7% in both 173 reaction energies (0.01 eV) and 100 removal energies (0.03 eV).", "lowest_structure_in_r²SCAN+rVV10": "The added atoms lie on the surface, and break none of its back bonds. Still whole: 0 of the 8 HF.", "reaction_energies_eV (negative is downhill)": [{"reaction": "HF(g) → HF(surface, split or whole)", "mean_from_the_starting_surface": {"r²SCAN+rVV10": -2.25, "RPBE": -1.61, "rev-vdW-DF2": -2.03, "HSE06": -1.94}, "methods_on_its_sign": "they agree", "mean_from_5_to_8_in_the_cell": {"r²SCAN+rVV10": -2.15, "RPBE": -1.39, "rev-vdW-DF2": -1.9, "HSE06": -1.8}}], "taking_off_an_atom": {"about": "The energy to take one atom of the surface into the gas, alone or with ligands from within 5 Å. PET-MAD-S ranked up to 12 unlike atoms that have enough within that reach, mostly with only their own and the nearest others, and DFT relaxed what the easiest of those left behind. That had no further search, so each value is an upper bound on its reaction's energy in this cell. A lone atom was taken from a modified site. Bonds and moves are net changes, since a like atom can drop into the hole. Only these products were tried.", "from_this_surface": [{"leaves_as": "AlF₃(g)", "its_unpaired_electrons_in_r²SCAN+rVV10": 0, "energy_eV": {"r²SCAN+rVV10": 5.12, "RPBE": 3.12, "rev-vdW-DF2": 4.53, "HSE06": 4.21}, "methods_on_the_sign": "they agree", "bonds_cut": {"Al–O": 5, "Al–F": 2}, "its_ligands": "It had 1 of its 3 ligands, and took 2 from other atoms.", "atoms_tried": 12, "largest_move_of_the_rest_Å": 1.48}, {"leaves_as": "H₂O(g)", "its_unpaired_electrons_in_r²SCAN+rVV10": 0, "energy_eV": {"r²SCAN+rVV10": 2.93, "RPBE": 1.8, "rev-vdW-DF2": 2.62, "HSE06": 2.51}, "methods_on_the_sign": "they agree", "bonds_cut": {"Al–O": 3, "O–H": 1}, "net_bonds_gained_by_the_rest": {"Al–F": 2}, "its_ligands": "It had 1 of its 2 ligands, and took 1 from other atoms.", "atoms_tried": 12, "largest_move_of_the_rest_Å": 2.62}]}, "the_modified_layer": {"about": "All in r²SCAN+rVV10, as means over each group. For the surface's own atoms, two numbers are the values before and after the modification. Bonds are judged by distance. A back bond joins two of the starting surface's atoms, other than H and terminal groups, and counts as broken once it's 25% longer or another atom has gone into it. ICOHP (more negative for a stronger covalent bond, and not a bond energy) and the bond order ICOBI come from our DFT code's own, still provisional projection, and compare only between bonds of the same elements. Bader's charges are left out where their basins are in doubt. Löwdin's depend on the projection, and show only trends.", "added_atoms": [{"atoms": "8 F, bonded to 1 Al", "height_over_those_Å": 1.5, "Bader_charge_e": -0.87, "Löwdin_charge_e": -0.54, "F–Al": {"length_Å": 1.693, "ICOHP_eV": -7.33, "ICOBI": 0.55}}, {"atoms": "8 H, bonded to 1 O", "height_over_those_Å": 0.72, "Bader_charge_e": 0.66, "Löwdin_charge_e": 0.43, "H–O": {"length_Å": 0.985, "ICOHP_eV": -9.04, "ICOBI": 0.73}}], "lowest_and_highest_added_atom_over_the_starting_top_Å": [0.77, 1.33], "mean_distance_to_the_nearest_like_added_atom_Å": {"H": 3.24, "F": 2.75}, "the_surface's_atoms": [{"atoms": "8 Al, bonded to 1 F of the added atoms", "rise_Å": 0.21, "Bader_charge_e": [2.58, 2.61], "change_of_Löwdin_charge_e": 0.0, "back_bonds_an_atom": {"before": 5.0, "kept": 5.0}, "kept_back_bonds": {"to": "O", "length_Å": [1.869, 1.956], "ICOHP_eV": [-5.0, -4.18], "ICOBI": [0.459, 0.36]}}, {"atoms": "8 O, bonded to 1 H of the added atoms", "rise_Å": 0.09, "Bader_charge_e": [-1.7, -1.54], "change_of_Löwdin_charge_e": 0.16, "back_bonds_an_atom": {"before": 3.0, "kept": 3.0}, "kept_back_bonds": {"to": "Al", "length_Å": [1.845, 1.972], "ICOHP_eV": [-5.51, -4.05], "ICOBI": [0.502, 0.346]}}], "broken_back_bonds_in_the_cell": 0}, "levels_eV": {"about": "The edges are the highest filled and lowest empty levels on the mesh, from the vacuum over the top face. The whole slab's are often states of its untreated back, so the upper half's take only levels with a third or more of their weight above about the starting slab's middle, and can jump by 1 eV or more as a level crosses that share. They are a thin slab's, which may be surface states, and aren't the bulk's ionisation energy or electron affinity.", "edges": {"r²SCAN+rVV10": {"before": {"whole_slab": [-6.56, -1.76], "upper_half": [-6.56, -1.76]}, "after": {"whole_slab": [-8.62, -3.75], "upper_half": [-8.62, -2.79]}}, "HSE06": {"before": {"whole_slab": [-7.35, -1.57], "upper_half": [-7.35, -1.57]}, "after": {"whole_slab": [-9.52, -3.67], "upper_half": [-9.52, -2.55]}}}, "rise_of_the_vacuum_level_over_the_held_atoms'_potential": {"r²SCAN+rVV10": 2.04, "RPBE": 2.03, "rev-vdW-DF2": 1.93, "HSE06": 2.16}}, "other_structures": {"others_that_r²SCAN+rVV10_relaxed_to_within_0.01_to_0.2_eV_a_cell": 6, "some_with_other_sites_or_bonds (which needn't be the next lowest)": [{"r²SCAN+rVV10_energy_above_this_one_eV_a_cell": 0.04, "added_atoms": "8 H bonded to 1 O; 7 F bonded to 1 Al; 1 F bonded to 3 Al. Broken bonds of the surface's own: 2."}]}, "structure": {"about": "Relaxed in r²SCAN+rVV10, in Cartesian Å, and without its 80 deepest atoms.", "cell": [[10.798, 0.0, 0.0], [0.674, 11.272, 0.0], [0.0, 0.0, 28.0]], "added": ["F 1.55 4.74 12.33", "F 5.74 2.52 12.33", "F 6.38 5.20 12.32", "F 2.19 7.48 12.31", "F 8.36 7.04 12.30", "F 8.86 9.74 12.29", "F 4.15 9.44 12.28", "F 10.12 0.45 12.27", "H 3.92 6.86 11.83", "H 8.13 4.56 11.83", "H 6.87 8.19 11.82", "H 11.06 5.93 11.82", "H 4.46 3.65 11.81", "H 10.52 9.14 11.81", "H 8.68 1.40 11.78", "H 2.72 10.43 11.76"], "others": ["O 8.81 4.64 11.11", "O 4.13 4.27 11.11", "O 8.35 2.04 11.11", "O 4.57 6.94 11.10", "O 11.19 9.21 11.09", "O 10.76 6.51 11.08", "O 6.57 8.76 11.07", "O 2.41 11.03 11.05", "O 6.37 0.20 10.95", "O 2.19 2.40 10.95", "Al 2.26 4.25 10.87", "Al 6.42 2.01 10.86", "Al 8.07 10.03 10.82", "Al 5.68 5.42 10.80", "Al 1.50 7.69 10.79", "Al 4.72 8.90 10.77", "Al 8.90 6.62 10.77", "Al 11.33 11.15 10.76", "Al 9.78 3.18 10.51", "Al 3.16 1.00 10.51", "O 2.21 6.02 10.02", "O 6.40 3.77 10.02", "O 0.48 4.05 10.01", "O 7.14 6.30 9.99", "O 2.95 8.56 9.99", "O 4.62 10.61 9.99", "O 8.83 8.30 9.98", "O 4.69 1.81 9.98", "O 9.58 10.83 9.97", "O 10.56 1.58 9.97", "Al 5.52 0.12 9.29", "Al 3.69 6.87 9.28", "Al 0.42 5.76 9.27", "Al 1.31 2.40 9.27", "Al 10.30 9.14 9.27", "Al 7.03 8.02 9.27", "Al 4.57 3.51 9.26", "Al 7.82 4.65 9.24", "Al 2.82 10.23 9.22", "Al 8.71 1.19 9.20", "O 5.19 8.10 8.96", "O 9.37 5.83 8.96", "O 4.79 5.41 8.96", "O 0.60 7.67 8.96", "O 1.00 10.36 8.94", "O 7.21 9.89 8.90", "O 8.92 3.17 8.90", "O 2.77 3.62 8.88", "O 6.95 1.36 8.86", "O 2.32 0.88 8.86", "O 3.10 7.30 7.57", "O 1.08 5.49 7.57", "O 0.66 2.81 7.56", "O 4.86 0.54 7.56", "O 7.70 7.72 7.56", "O 9.71 9.56 7.56", "O 5.27 3.24 7.56", "O 7.27 5.06 7.55", "O 3.52 9.97 7.55", "O 9.46 0.97 7.54", "Al 4.61 8.52 7.23", "Al 1.28 7.41 7.23", "Al 8.79 6.27 7.23", "Al 5.45 5.16 7.22", "Al 7.89 9.66 7.21", "Al 11.22 10.78 7.21", "Al 2.17 4.03 7.21", "Al 6.35 1.77 7.20", "Al 9.65 2.90 7.18", "Al 3.05 0.64 7.18"]}, "beyond_DFT": {"method": "The RPA is exact exchange and the random-phase approximation's correlation on PBEsol's orbitals, in our DFT code, as single points without spin on the r²SCAN+rVV10 structures, and rSE adds renormalised single excitations. The slabs have one shifted k-point, or 2×2 where that needed a large correction, and 10 Å or more of vacuum, and the response a cutoff of 200 eV, with our DFT code's own corrections for the mesh and that cutoff. A 2×2 mesh moved three such energies by at most 2%, and six with large corrections by 1 to 22% (about 0.02 eV at most). 400 eV moved three on Si(100) by about 1%. These values haven't been checked against measurements.", "k_mesh": "1×1", "reaction": "HF(g) → HF(surface, split or whole)", "mean_from_the_starting_surface_eV": {"RPA": -2.04, "RPA+rSE": -2.17}}, "run_times": ["r²SCAN+rVV10 relaxation of the starting surface in our DFT code, with other functionals' single points (150 atoms): 1,498 s on 16 vCPUs (Intel Xeon).", "r²SCAN+rVV10 relaxations of a gas in our DFT code, with other functionals' single points, 3 runs (2 to 4 atoms): 85 to 1,851 s each on 8 vCPUs (AMD EPYC).", "relaxations with the treatment undone, on the learned potential PET-MAD-S (1.6): 32 s on 16 vCPUs (Intel Xeon).", "HSE06 single points in our DFT code, from r²SCAN+rVV10's states (150 atoms): 586 s on 32 vCPUs (Intel Xeon).", "basin hopping on the learned potentials PET-MAD-XS and PET-MAD-S (1.6), 2 runs (166 atoms): 9,940 to 10,987 s each on 16 vCPUs (AMD EPYC).", "r²SCAN+rVV10 relaxations of a coverage's candidates in our DFT code, with other functionals' single points (166 atoms): 2,568 s on 16 vCPUs (AMD EPYC).", "relaxations with a learned potential, and not DFT, 2 runs (166 atoms): 2 s each on one shared H100.", "r²SCAN+rVV10 relaxations of the surfaces that products leave behind, in our DFT code, with other functionals' single points (163 atoms): 2,485 s on 16 vCPUs (Intel Xeon).", "HSE06 single points in our DFT code, from r²SCAN+rVV10's states (166 atoms): 83 s on one H100.", "the RPA on PBEsol's orbitals, in our DFT code, 2 runs (150 to 166 atoms): 50 to 58 s each on one H100.", "the RPA on PBEsol's orbitals, in our DFT code (2 atoms): 10 s on one H200."]}